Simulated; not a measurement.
{"formula": "Ti4Nb3Bi", "space_group": "P4/mmm", "property": "relaxed structure and formation energy", "method": {"name": "r²SCAN", "program": "our DFT code", "known_error": "On alloys and other crystals with few anions or none in our tests, it missed measured formation enthalpies by 0.05 eV per atom and volumes by 1.5% on average. Its competing phases and elements may have used any of our builds. Put on one zero, their energies agreed within 0.13 meV per atom in nine of ten, but about one magnetic run in fifty ended in another state."}, "notes": ["A learned potential took the relaxation's first steps, and DFT finished it. No distortion of lower symmetry was looked for, except any that an order of spins or orbitals brings, so the crystal may be unstable against one.", "The values with spin–orbit coupling rest on a further run, with no atom moved and the spins started along c. All the others leave it out. In our tests on six compounds, our DFT code and VASP differed by 0.01 eV per atom on average in the coupling's effect on the formation energy.", "The hull is built from a list of measured and predicted phases of these elements, in the same method. Most of those were relaxed by a learned potential and then loosely by DFT, which in a few left the potential's cell as it was.", "In our tests the cohesive energies of 22 transition metals missed by 0.4 eV per atom on average, and a compound carries its elements' errors in proportion.", "Without spin–orbit coupling, which lowers free atoms of Tl, Pb, Bi and Po, the cohesive energy is too high.", "The states at the Fermi level are averaged over about 0.1 eV.", "A label such as Nb1 counts that element's sites, in the structure's order.", "The formation energy is relative to ω-Ti (lower in r²SCAN than its usual form), bcc Nb and rhombohedral Bi.", "Our list of phases has no other structure of this formula, so none was compared.", "r²SCAN can give a metal moments that are too large, or that the real one lacks, and can choose the wrong order."], "structure": {"cell": {"a": 4.731, "c": 6.556}, "sites": [["Ti", "4i", 0, 0.5, 0.2349], ["Nb", "1a", 0, 0, 0], ["Nb", "1b", 0, 0, 0.5], ["Nb", "1c", 0.5, 0.5, 0], ["Bi", "1d", 0.5, 0.5, 0.5]], "relaxed_in": "r²SCAN", "before_relaxation": {"source": "a calculated one from the Alexandria database", "space_group": "P4/mmm", "cell": {"a": 4.68, "c": 6.645}, "sites": [["Ti", "4i", 0, 0.5, 0.2301], ["Nb", "1a", 0, 0, 0], ["Nb", "1b", 0, 0, 0.5], ["Nb", "1c", 0.5, 0.5, 0], ["Bi", "1d", 0.5, 0.5, 0.5]]}}, "values": {"formation_energy_eV_per_atom": -0.04, "energy_above_hull_meV_per_atom": 55, "cohesive_energy_eV_per_atom": 5.08, "band_gap_eV": 0.0, "states_at_fermi_level_per_eV_per_atom": 0.76, "unenhanced_sommerfeld_coefficient_mJ_per_K2_per_mol_of_atoms": 1.78, "density_g_per_cm3": 7.69, "volume_Å3_per_atom": 18.34, "magnetic_order": "antiferromagnetic", "kind_of_order_is_decided_in_this_method": true, "net_moment_μB_per_formula_unit": 0.0, "formation_energy_with_spin_orbit_eV_per_atom": -0.021, "band_gap_with_spin_orbit_eV": 0.0, "states_at_fermi_level_with_spin_orbit_per_eV_per_atom": 0.74, "dimensions_of_bonding": 3, "is_polar": false, "nearest_neighbours_Å": {"Ti–Nb": 2.82, "Ti–Bi": 2.94}, "neighbours": {"Ti": "6 Nb (4 at 2.82 and 2 at 2.94 Å), 2 Bi at 2.94 Å and 6 Ti (1 at 3.08, 4 at 3.35 and 1 at 3.48 Å)", "Nb1": "8 Ti at 2.82 Å and 6 Nb (2 at 3.28 and 4 at 3.35 Å)", "Nb2": "8 Ti at 2.94 Å, 2 Nb at 3.28 Å and 4 Bi at 3.35 Å", "Nb3": "8 Ti at 2.82 Å, 2 Bi at 3.28 Å and 4 Nb at 3.35 Å", "Bi": "8 Ti at 2.94 Å and 6 Nb (2 at 3.28 and 4 at 3.35 Å)"}, "lowest_mixture_of_other_formulas": [{"formula": "Ti3Bi", "space_group": "C2/m", "share_of_atoms": 0.5, "formation_energy_eV_per_atom": -0.189, "structure_is_from": "our own calculations"}, {"formula": "Nb", "share_of_atoms": 0.375}, {"formula": "Ti", "share_of_atoms": 0.125}], "energy_above_that_mixture_meV_per_atom": 55}, "run_times": {"relaxation_and_ground_state": ["The learned potential PET-MAD, first guess at the structure, which DFT may not use (8 atoms): 12 s on 4 vCPUs (AMD EPYC).", "Our DFT code, r²SCAN single point, 15 runs: from 7 s (8 atoms, 216 k-points, light settings) to 51 s (8 atoms, 640 k-points, spin-polarised) on 4 vCPUs (AMD EPYC), summing to 4.4 min.", "Our DFT code, r²SCAN relaxation, 2 runs (8 atoms, 256 k-points): 13 s (5 steps) and 19 s (4 steps) on 4 vCPUs (AMD EPYC).", "Our DFT code, r²SCAN relaxation, 2 runs (8 atoms): 7 s (640 k-points, 4 steps) and 19 s (256 k-points, spin-polarised, 6 steps) on 16 vCPUs (AMD EPYC).", "Our DFT code, r²SCAN single point with band energies (8 atoms, 640 k-points, bands at 157 k-points, spin-polarised): 24 s on 16 vCPUs (AMD EPYC).", "Our DFT code, r²SCAN single point with density of states (8 atoms, 108 k-points, 864-point k-mesh for the density of states, spin-polarised): 35 s on 4 vCPUs (AMD EPYC).", "Our DFT code, r²SCAN+SOC single point with density of states (8 atoms, 108 k-points, 864-point k-mesh for the density of states): 31 s on 16 vCPUs (AMD EPYC).", "Together these used 45 vCPU-minutes."]}}